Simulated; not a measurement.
{"property": "how strain changes a hop's barrier", "host": "quartz-type GeO2", "formula": "GeO2", "defect": "an interstitial Zn", "symbol": "Zn_i", "method": "Plane-wave PAW DFT, in a supercell of 126 sites with one k-point away from Γ, Gaussian smearing of 0.01 eV and no symmetry, at 0 K and without vibrations, dispersion or spin–orbit coupling. The starts are the lowest form and the highest saddle of the lowest path for long-range travel that a search with elastic bands had found in r²SCAN, without strain and with an older build. r²SCAN relaxed the atoms to 0.005 eV/Å without strain, and to 0.01 at each strain of the series. The saddle, to twice those forces, came from a minimum-mode search that tested its curvature and order once but not its ends, and was mostly followed by relaxations across that mode and our own Newton steps along it. HSE06 and PBEsol each moved the atoms again, without strain. Each method has its own lattice and elastic constants, and its cutoff's middle is 570 eV in r²SCAN, 510 eV in HSE06 and 510 eV in PBEsol. Each relaxed cell was searched for lower electronic states. A strained one starts from the unstrained structure and magnetic order, so another form may come lower under strain. Dipoles come from the stress less the perfect supercell's, averaged over the defect's own symmetry. Charged formation energies have Kumagai and Oba's correction, with r²SCAN's static permittivity and its slope in the strain. Their dipoles take the band edge's own slope, in place of the program's estimated offset. A barrier is a plain difference of energies.", "known_error": "This kind missed its check against measurements. The main methods missed five measured migration volumes, all small, by 93% of their mean size on average. Only one was in a host with a gap, germanium, where r²SCAN has the right sign but over twice the size. No saddle's anisotropy was checked. A migration volume can depend on the supercell's size, mostly in oxides and Ge. In r²SCAN a larger supercell changed 13 of 77 migration volumes by over 10% and 0.5 Å³, with a median of 19% among those. Ten of them were among the 32 in oxides, and two among the five in Ge.", "definitions": "Strain and stress are positive in tension. The conventional cell's a lies along x and its b in the plane of x and y, and tensors are listed as xx, yy, zz, yz, xz and xy. The elastic dipole is minus the formation energy's slope in the strain, with the atoms' chemical potentials fixed. The relaxation volume is that energy's slope in the pressure, where 1 Å³ is 6.24 meV/GPa. It's the crystal's change of volume at a fixed number of sites. An atom's listed neighbours are only its nearest, and may leave out bonds that are over about a tenth longer. A charged defect's values depend on where its electrons go, and have the Fermi level tied to the valence band's top unless they name the conduction band. Where a strain splits either edge, dipoles and slopes take its mean. The barrier is the saddle's energy over the lowest form's, which needn't lie beside it, and leaves out the defect's formation. The migration dipole is the saddle's less the mean over the lowest form's orientations, and a positive migration volume means that pressure raises the barrier. Under biaxial strain the crystal is a film on the named plane with a free face, and under uniaxial stress a bar along the named direction with free sides, both by linear elasticity. Slopes are for the printed orientation under each equivalent plane or direction. The series takes at each sign the one that lowers the energy most, as if the defect could turn, and does so for the form and the saddle separately, so it gives the easiest copy of this hop, which needn't be enough for long-range travel. The barrier's slopes hold only while a strain splits the lowest form's orientations by less than kT.", "notes": ["Another form lay within 0.15 eV of the lowest, and could fall below it under strain.", "This charge needn't be the stable one at a given Fermi level.", "Without strain, one such path runs only along one line, or any equivalent one, and the search found none as low that spreads further."], "host_crystal": {"space_group": "P3_121", "a_b_c_Å": {"r²SCAN": [4.987, 4.987, 5.675], "HSE06": [5.066, 5.066, 5.698], "PBEsol": [4.989, 4.989, 5.691]}, "volume_per_atom_Å3": {"r²SCAN": 13.58, "HSE06": 14.07, "PBEsol": 13.63}, "bulk_modulus_GPa": {"r²SCAN": 40, "HSE06": 37, "PBEsol": 36}, "elastic_constants_in_r²SCAN_GPa": {"C11": 62, "C12": 24, "C13": 25, "C33": 111, "C44": 34, "C66": 19}, "band_gap_eV": {"r²SCAN": 4.22, "HSE06": 5.51, "PBEsol": 3.38}, "gap_under_pressure_meV_per_GPa": {"r²SCAN": 41.7, "HSE06": 56.0, "PBEsol": 31.1}}, "lowest_form": {"charge": 2, "net_spin_μB": 0, "structure_in_r²SCAN": {"point_group_within_0.1_Å": "2", "in_words": "One Zn lies between the sites, with 4 O at 1.97 to 1.99 Å. The host's other largest moves are Ge by 0.34 Å.", "nearest_atoms_Å": ["Zn 0.00 0.00 0.00", "O 1.48 1.17 -0.58", "O 1.49 -1.18 0.52", "O -1.50 -0.48 -1.22", "O -1.51 0.50 1.18", "Ge 2.74 0.00 -0.03"]}, "Bader_charges_and_volumes_in_r²SCAN": "Zn +1.38 e and 10.9 Å³; the perfect host's Ge +2.56 e and 7.6 Å³; the perfect host's O -1.28 e and 16.6 Å³", "elastic_dipole_eV": {"r²SCAN": [2.8, 0.5, 3.0, 0.6, 0.0, 0.0], "HSE06": [2.2, 0.5, 2.0, 0.3, 0.0, 0.0], "PBEsol": [2.7, 0.7, 3.2, 0.6, 0.0, 0.0]}, "relaxation_volume_Å3": {"r²SCAN": 7.6, "HSE06": 6.4, "PBEsol": 8.7}, "relaxation_volume_with_the_Fermi_level_at_the_conduction_band_Å3": {"r²SCAN": 20.9, "HSE06": 24.3, "PBEsol": 18.7}}, "saddle": {"charge": 2, "net_spin_μB": 0, "structure_in_r²SCAN": {"point_group_within_0.1_Å": "2", "in_words": "One Zn lies between the sites, with 2 O at 1.93 Å and 2 O at 2.13 to 2.15 Å. The host's other largest moves are Ge by 0.36 Å, Ge by 0.36 Å and O by 0.33 Å.", "nearest_atoms_Å": ["Zn 0.00 0.00 0.00", "O 1.32 -1.36 -0.37", "O -1.83 0.47 0.39", "O 1.25 1.02 -1.39", "O 0.26 1.59 1.42", "O -1.58 -0.51 -2.08", "Ge 2.53 -0.17 -1.02", "Ge -1.41 2.11 1.04"]}, "Bader_charges_and_volumes_in_r²SCAN": "Zn +1.39 e and 10.7 Å³", "elastic_dipole_eV": {"r²SCAN": [2.7, 0.4, 1.7, 1.0, -1.7, -2.0], "HSE06": [2.3, 0.4, 0.7, 0.8, -1.4, -1.6], "PBEsol": [2.6, 0.6, 1.8, 0.9, -1.6, -1.7]}, "relaxation_volume_Å3": {"r²SCAN": 6.3, "HSE06": 5.3, "PBEsol": 7.2}, "relaxation_volume_with_the_Fermi_level_at_the_conduction_band_Å3": {"r²SCAN": 19.7, "HSE06": 23.2, "PBEsol": 17.2}}, "hop": {"largest_moves_between_its_ends": "Zn by (0.2, -0.1, 1.9) Å", "barrier_eV": {"r²SCAN": 0.19, "HSE06": 0.21, "PBEsol": 0.19}, "migration_dipole_eV": {"r²SCAN": [1.0, -1.2, -1.4, 1.0, -1.7, -2.0], "HSE06": [0.9, -0.9, -1.3, 0.8, -1.4, -1.6], "PBEsol": [0.9, -1.1, -1.3, 0.9, -1.6, -1.7]}, "migration_volume_Å3": {"r²SCAN": -1.2, "HSE06": -1.1, "PBEsol": -1.5}, "slopes_of_the_barrier": {"meV_per_%_of_biaxial_strain": {"(0 0 1)": {"r²SCAN": -4, "HSE06": -5, "PBEsol": -3}}, "meV_per_%_of_strain_under_uniaxial_stress": {"[1 0 0], [0 1 0]": {"r²SCAN": -16, "HSE06": -14, "PBEsol": -15}, "[1 1 0]": {"r²SCAN": 28, "HSE06": 23, "PBEsol": 26}}}, "classical_rates_with_an_assumed_prefactor_of_1e13_per_s": {"at_400_°C": {"log10_of_hops_per_s": {"r²SCAN": 11.6, "HSE06": 11.5, "PBEsol": 11.6}, "factor_at_1_GPa_of_pressure": {"r²SCAN": 1.1, "HSE06": 1.1, "PBEsol": 1.2}, "range_of_the_methods_in_decades": 0.1}}}, "agreement_of_the_methods": "Each of the defect's volumes and slopes has 3 methods. Of the 7 that aren't close to zero, they agree on every sign, and their range is a median 25% of the largest size.", "series_in_r²SCAN": {"hydrostatic_pressure": {"volume_change_%": [-1.5, 0.0, 1.5], "pressure_GPa": [0.62, 0.0, -0.58], "lowest_form": {"mean_distance_from_Zn_to_its_4_nearest_O_Å": [1.977, 1.979, 1.981]}, "saddle": {"mean_distance_from_Zn_to_its_4_nearest_O_Å": [2.032, 2.033, 2.034]}, "barrier_eV": [0.183, 0.188, 0.193]}, "biaxial_strain_on_(0 0 1)": {"strain_%": [-2.0, -1.0, 0.0, 1.0, 2.0], "stress_GPa": [-1.6, -0.77, 0.0, 0.72, 1.4], "volume_change_per_unit_strain": 1.54, "lowest_form": {"mean_distance_from_Zn_to_its_4_nearest_O_Å": [1.974, 1.977, 1.979, 1.981, 1.984]}, "saddle": {"mean_distance_from_Zn_to_its_4_nearest_O_Å": [2.023, 2.029, 2.033, 2.039, 2.042]}, "barrier_eV": [0.194, 0.192, 0.188, 0.183, 0.177]}, "uniaxial_stress_along_[1 0 0]_unless_another_is_named": {"strain_%": [-1.0, 0.0, 1.0], "stress_GPa": [-0.51, 0.0, 0.51], "volume_change_per_unit_strain": 0.52, "lowest_form": {"direction": ["[1 1 0]", null, "[1 0 0]"], "mean_distance_from_Zn_to_its_4_nearest_O_Å": [1.981, 1.979, 1.983]}, "saddle": {"direction": ["[1 1 0]", null, "[1 0 0]"], "mean_distance_from_Zn_to_its_4_nearest_O_Å": [2.036, 2.033, 2.037]}, "barrier_eV": [0.168, 0.188, 0.185]}}, "run_times": ["r²SCAN relaxation and search for lower states of the perfect supercell, in the DFT code (126 atoms): 163 s on 8 vCPUs (AMD EPYC).", "r²SCAN relaxation and search for lower states, in the DFT code (127 atoms): 190 s on 8 vCPUs (AMD EPYC 9755).", "r²SCAN relaxations and searches for lower states under strain of the perfect supercell, in the DFT code, 4 runs (126 atoms): 293 to 510 s each on 8 vCPUs (AMD EPYC).", "r²SCAN relaxations and searches for lower states under strain, in the DFT code (127 atoms): 914 s on 8 vCPUs (AMD EPYC 9755).", "r²SCAN saddle search and search for lower states, in the DFT code (127 atoms): 726 s on 8 vCPUs (AMD EPYC 9755).", "r²SCAN saddle searches and searches for lower states under strain, in the DFT code (127 atoms): 1,177 s on 8 vCPUs (AMD EPYC 9755).", "HSE06 relaxation and search for lower states of the perfect supercell, in the DFT code (126 atoms): 28 s on one H200.", "HSE06 relaxation and search for lower states, in the DFT code (127 atoms): 25 s on one H100.", "HSE06 saddle search and search for lower states, in the DFT code (127 atoms): 28 s on one H100.", "PBEsol relaxation and search for lower states of the perfect supercell, in the DFT code (126 atoms): 83 s on 8 vCPUs (AMD EPYC).", "PBEsol relaxation and search for lower states, in the DFT code (127 atoms): 102 s on 8 vCPUs (AMD EPYC 9755).", "PBEsol saddle search and search for lower states, in the DFT code (127 atoms): 129 s on 8 vCPUs (AMD EPYC 9755)."]}